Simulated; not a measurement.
{"formula": "AgCu2CoF8", "space_group": "C2", "property": "magnetic ground state among collinear orders", "method": {"name": "r²SCAN+U+rVV10 (U = 3 eV on Cu and 2.3 eV on Co)", "program": "dft", "known_error": "On oxides and halides with a U in our tests, it told rightly whether a magnet has a net moment or is an antiferromagnet in 158 of 184, missed measured ordered moments by 0.3 μB on average, and gave an order to 10 of 11 that really have none. Its competing phases and elements may have used any of our builds. Put on one zero, their energies agreed within 0.13 meV per atom in nine of ten, but about one magnetic run in fifty ended in another state."}, "notes": ["The moments are spins alone, and a site's is that within a sphere whose radius is about 0.4 of its atom's shortest bond.", "A label such as Cu1 counts that element's sites, in the structure's order.", "Where Cu is beyond divalent, the gap and the moments can be false: r²SCAN with a U gave both to LaCuO₃, whose films are paramagnetic metals (Wang et al., arXiv:2504.07369, 2025).", "With a U, an order of the d orbitals can distort a crystal far more than it really does."], "caution": "Some of these results are doubtful; see the notes after them.", "values": {"magnetic_order": "ferrimagnetic", "kind_of_order_is_decided_in_this_method": true, "net_moment_μB_per_formula_unit": 0.0, "site_moments_μB": {"Ag": 0.55, "Cu1": 0.82, "Cu2": 0.8, "Co": -2.61, "F3": 0.06, "F1": 0.15, "F2": 0.05}, "list_of_orders_from_another_structure_or_filling": [{"order": "spins opposed in none of the Ag–Cu pairs at 3.57 Å, all of the Co–Cu pairs at 3.57 Å and half of the Ag–Cu pairs at 3.77 Å", "energy_meV_per_magnetic_atom": -5.1}, {"order": "the ground state's order (spins opposed in none of the Ag–Cu pairs at 3.57 Å, all of the Co–Cu pairs at 3.57 Å and none of the Ag–Cu pairs at 3.77 Å)", "energy_meV_per_magnetic_atom": -4.9}, {"order": "spins opposed in none of the Ag–Cu pairs at 3.57 Å, none of the Co–Cu pairs at 3.57 Å and half of the Ag–Cu pairs at 3.77 Å", "energy_meV_per_magnetic_atom": 0.0}, {"order": "parallel spins", "energy_meV_per_magnetic_atom": 0}]}, "structure": {"cell": {"a": 6.953, "b": 11.223, "c": 4.999, "beta": 133.05}, "sites": [["Ag", "2a", 0, 0, 0], ["Cu", "2a", 0, 0.4014, 0], ["Cu", "2b", 0, 0.668, 0.5], ["Co", "2b", 0, 0.2508, 0.5], ["F", "4c", 0.1815, 0.5295, 0.9401], ["F", "4c", 0.2172, 0.1436, 0.4693], ["F", "4c", 0.221, 0.379, 0.5044], ["F", "4c", 0.2455, 0.7778, 0.9562]], "relaxed_in": "r²SCAN+U+rVV10 (U = 3 eV on Cu and 2.3 eV on Co)", "starting_structure": "a calculated one from the Alexandria database"}, "ground_state": {"method": "r²SCAN+U+rVV10", "program": "dft", "energy_above_hull_meV_per_atom": 81}, "notes_on_the_results": {"notes": ["By their coarse meshes of k-points, the list's energies can be several meV off.", "The runs in the list of orders had another structure, spin state or filling of the orbitals than the ground state, so their energies don't measure the coupling of its spins.", "The crystal's relaxation began in space group I-4 with 12 atoms in the primitive cell, and didn't keep that symmetry.", "Spins are opposed in all of the Co–Cu1 pairs at 3.02 Å and in none of the Ag–Cu2 pairs at 3.17 Å.", "This is the lowest state found from 17 collinear starts. The list's distances and energies, per Ag or Cu or Co atom, are from rougher runs with fewer k-points, on one structure from earlier in the search, far from the final one. With the two compared states relaxed and with the full k-points, this state lies 6.9 meV per Ag or Cu or Co atom below parallel spins. The order that is lowest in the list ends 0.1 meV per Ag or Cu or Co atom above this one. The list leaves out further states, from +3.4 up.", "Parallel spins gain 137 meV per Ag or Cu or Co atom by a distortion that changes the crystal's symmetry, to which an opposed order led, and the comparison allows for that.", "The electrons with a U may settle in several states, and this is the lowest that a search found in this cell. The orbitals with a U have less symmetry than the starting structure, and the atoms were free to follow.", "The crystal has moments on Ag, which has no U, and in our tests on such compounds so narrow a gap in r²SCAN+U+rVV10 was typically a seventh of HSE06's."]}}